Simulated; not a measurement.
{"formula": "PbTiO3", "space_group": "P4mm", "property": "a dopant's or impurity's charge states, levels and formation energy", "of": {"defect": "Ba on Pb's site"}, "series": ["Guests on Pb's site in PbTiO3 (P4mm)", "Ba on Pb's site in different crystals"], "results": {"r²SCAN": {"method": {"name": "r²SCAN supercell at one k-point, searched from several starting structures in PBEsol, corrected for its size, and set against HSE06's band edges, with the energies of the states that are stable or nearly so from a larger supercell of 115 atoms", "program": "VASP 6.6.1 for the supercells and the alignment of the band edges, and our DFT code for the host's permittivities, gap in HSE06 and competing phases, with our own scripts for the search, the relaxations and the size correction", "known_error": "As it's run here, against 16 measured levels of s and p elements on a site (12 in Si or Ge), this method was 0.09 eV off on average, or 7% of the gap (34% at worst), where guessing mid-gap is 31% off. That passed our mark. It gave no value for 2 more. The tests of the method as it's run here weren't blind: the calculation, and our rules for which values count, were refined after results on those cases had been seen, though nothing was fitted to them. Formation energies were checked only for 8 interstitial 3d metals in Si, and were 0.43 eV (16%) from measured ones on average, and mostly too low.", "formation_energies": "They are VASP's, all raised by 0.01 eV, which is our DFT code's difference from it on single points at a charge of 0, each with its own elements. That is because VASP's PAW files here are lighter."}, "values": {"host_band_gap_in_HSE06_eV": 3.06, "stable_charges": [0], "transition_levels": [], "formation_energy_with_fermi_level_at_valence_band_top_eV": {"0": 0.07}, "formation_energy_with_fermi_level_in_mid_gap_eV": 0.07, "growth_for_these_energies": {"favours_the_defect": "most", "chemical_potentials_from_elements_at_0_K_eV": {"Ba": -5.79, "Pb": -1.49}, "in_equilibrium_with": ["solid BaTiO₃ from the Materials Project"]}}, "bader_charges": {"method": "Bader's partition of r²SCAN's density in our DFT code, on VASP's structures and spins, in units of e. They are usually much smaller than formal charges.", "by_the_cell's_charge": {"0": {"guest": 1.59, "atom_that_it_replaces": 1.43, "nearest_neighbours": [{"element": "O", "count": 12, "mean_charge": -1.25, "in_the_perfect_crystal": -1.24}]}}}, "second_code": {"method": "Our DFT code repeated the stable states in r²SCAN as single points on VASP's structures and spins, with its own PAW files and its own energies of the elements. It then searched each for a lower electronic state, with the spin free and the atoms held. The structures, the band edges, any change in a larger supercell and any hydrogen-like estimate are taken from the first calculation, so those aren't checked.", "formation_energy_from_the_elements_in_mid_gap": {"VASP_eV": -4.24, "dft_eV": -4.23, "difference_as_percent": 0.2}, "search_by_charge": {"0": "It found no state more than 0.05 eV lower."}}}, "HSE06": {"method": {"name": "HSE06 supercell at one k-point, with the atoms relaxed from where r²SCAN left them after a search in PBEsol, and corrected for its size, with r²SCAN's changes of energy in a larger supercell of 115 atoms", "program": "Our DFT code, after the semilocal runs in VASP 6.6.1, with our own scripts for the search, the relaxations and the size correction", "known_error": "As it's run here, against 18 measured levels of s and p elements on a site (13 in Si or Ge), this method was 0.08 eV off on average, or 9% of the gap (36% at worst), and mostly too high, where guessing mid-gap is 32% off. That passed our mark. The tests of the method as it's run here weren't blind: the calculation, and our rules for which values count, were refined after results on those cases had been seen, though nothing was fitted to them."}, "values": {"host_band_gap_eV": 3.12, "stable_charges": [0], "transition_levels": []}}, "DD-RSH-CAM": {"method": {"name": "DD-RSH-CAM supercell at one k-point, with the atoms relaxed from where r²SCAN left them after a search in PBEsol, and corrected for its size, with r²SCAN's changes of energy in a larger supercell of 115 atoms", "program": "Our DFT code, after the semilocal runs in VASP 6.6.1, with our own scripts for the search, the relaxations and the size correction", "known_error": "As it's run here, against 16 measured levels of s and p elements on a site (13 in Si or Ge), this method was 0.10 eV off on average, or 10% of the gap (42% at worst), and mostly too high, where guessing mid-gap is 31% off. That passed our mark. It gave no value for 2 more. The tests of the method as it's run here weren't blind: the calculation, and our rules for which values count, were refined after results on those cases had been seen, though nothing was fitted to them."}, "values": {"host_band_gap_eV": 3.86, "stable_charges": [0], "transition_levels": []}}}, "agreement": "The functionals r²SCAN, HSE06 and DD-RSH-CAM agree that this defect stays neutral, with no donor or acceptor level. These results aren't independent: the hybrids start from r²SCAN's structures and spins, or from each other's, and try no other charge, and r²SCAN takes HSE06's band edges.", "formation_energy_from_the_elements_in_mid_gap": {"about": "The guest comes from its element at 0 K, and any atom that it replaces returns to its own, so no compound limits their chemical potentials. The Fermi level is in the middle of HSE06's gap, and each method has its own lowest charge there. The elements have r²SCAN's structures and magnetic orders in each method, but for weak moments and moves worth under 0.05 eV, and any change that r²SCAN found in a larger supercell is added in each. Unless it's noted otherwise, the r²SCAN and rev-vdW-DF2 values are VASP's, shifted by our DFT code's difference from it on single points in r²SCAN. The HSE06 value comes from the same code and supercells as its levels, with no dispersion forces. The rev-vdW-DF2 value comes from single points in VASP on r²SCAN's structures and spins, at each charge within 0.5 eV of the lowest in r²SCAN. HSE06's and rev-vdW-DF2's formation energies haven't been checked against measurements.", "r²SCAN": {"program": "VASP, shifted towards our DFT code", "charge": 0, "energy_eV": -4.23}, "HSE06": {"program": "our DFT code", "charge": 0, "energy_eV": -4.24, "by_charge_with_fermi_level_at_valence_band_top_eV": {"0": -4.24}}, "rev-vdW-DF2": {"program": "VASP, shifted towards our DFT code", "charge": 0, "energy_eV": -4.17}, "agreement": {"on_the_sign": "they agree", "spread_eV": 0.07, "spread_as_percent_of_the_mean_size": 2}}, "explaining_quantities": {"about": "These are for the first supercell, and the charges that came out stable, except those whose energy is only an estimate. Each functional relaxes from the last one's structure, and stops once it's predicted to gain under 8 meV more (16 in r²SCAN, after its first step), so distances may be a few hundredths of an Å off its own minimum, or still the last one's. One k-point can split bonds that should be equal, by as much as 6% for a soft centre in a narrow gap, and so a splitting of that size doesn't show a real distortion. A guest's move off its site may be false too. Orbitals are Kohn–Sham ones at the supercell's one k-point, which misses the band edges, and count from that functional's own valence-band top with no correction for the cell's charge, so they aren't transition levels. The nearest atoms needn't all be bonded.", "host_band_edges_on_r²SCAN's_structure_with_the_mean_potentials_aligned": {"r²SCAN": {"valence_band_top_eV": 0.0, "conduction_band_bottom_eV": 2.14}, "HSE06": {"valence_band_top_eV": -0.37, "conduction_band_bottom_eV": 2.69}}, "host_static_permittivity_in_r²SCAN_principal_values": [16.8, 52.2, 52.2], "r²SCAN": {"moments_and_shares": "within VASP's atomic spheres", "nearest_atoms_of_the_replaced_atom_Å": {"O": [2.48, 2.49, 2.49, 2.49, 2.8, 2.8, 2.81, 2.81]}, "by_charge": {"0": {"no_atom_moved_in_this_functional": true, "nearest_atoms_Å": {"O": [2.74, 2.74, 2.74, 2.75, 2.76, 2.76, 2.76, 2.77, 3.19, 3.19, 3.2, 3.2]}, "guest_off_its_site_Å": 0.32, "largest_move_of_a_host_atom_Å": 0.05, "the_cell's_moment_μB": 0, "highest_filled_orbital": {"eV": -0.47, "percent_on_the_guest": 0}, "lowest_empty_orbital": {"eV": 2.14, "percent_on_the_guest": 0}}}}, "HSE06": {"moments_and_shares": "Hirshfeld's and Voronoi's, in our DFT code", "nearest_atoms_of_the_replaced_atom_Å": {"O": [2.46, 2.46, 2.46, 2.46, 2.82, 2.82, 2.82, 2.82]}, "by_charge": {"0": {"nearest_atoms_Å": {"O": [2.72, 2.72, 2.73, 2.73, 2.76, 2.76, 2.76, 2.76, 3.21, 3.21, 3.22, 3.22]}, "guest_off_its_site_Å": 0.34, "largest_move_of_a_host_atom_Å": 0.05, "the_cell's_moment_μB": 0, "highest_filled_orbital": {"eV": -0.52, "percent_on_the_guest": 0}, "lowest_empty_orbital": {"eV": 3.14, "percent_on_the_guest": 0}}}}, "DD-RSH-CAM": {"moments_and_shares": "Hirshfeld's and Voronoi's, in our DFT code", "nearest_atoms_of_the_replaced_atom_Å": {"O": [2.45, 2.45, 2.45, 2.45, 2.83, 2.83, 2.83, 2.83]}, "by_charge": {"0": {"nearest_atoms_Å": {"O": [2.72, 2.72, 2.72, 2.73, 2.76, 2.76, 2.76, 2.76, 3.22, 3.22, 3.23, 3.23]}, "guest_off_its_site_Å": 0.35, "largest_move_of_a_host_atom_Å": 0.05, "the_cell's_moment_μB": 0, "highest_filled_orbital": {"eV": -0.52, "percent_on_the_guest": 0}, "lowest_empty_orbital": {"eV": 3.87, "percent_on_the_guest": 0}}}}}, "structure": {"host": {"relaxed_in": "r²SCAN", "relaxed_by": "our DFT code", "cell": {"a": 3.842, "c": 4.483}, "sites": [["Pb", "1a", 0, 0, 0], ["Ti", "1b", 0.5, 0.5, 0.4515], ["O", "1b", 0.5, 0.5, 0.8398], ["O", "2c", 0.5, 0, 0.3487]], "starting_structure": "a measured one from the Crystallography Open Database"}, "defect_in_r²SCAN": {"supercell_vectors_Å": [[7.685, -3.842, 4.483], [3.842, 7.685, -4.483], [-3.842, 7.685, 4.483]], "the_16_nearest_atoms_from_the_guest_by_charge_Å": {"0": [["O", 0.0, -1.95, 1.92], ["O", 0.0, 1.94, 1.93], ["O", -1.96, -0.01, 1.92], ["O", 1.95, 0.0, 1.94], ["O", -1.94, 1.92, -0.4], ["O", 1.93, -1.93, -0.41], ["O", -1.93, -1.94, -0.41], ["O", 1.94, 1.93, -0.41], ["O", -0.01, 1.9, -2.56], ["O", 1.9, 0.0, -2.56], ["O", -1.91, -0.01, -2.56], ["O", -0.01, -1.91, -2.57], ["Ti", -1.96, 1.93, -2.16], ["Ti", 1.93, 1.94, -2.17], ["Ti", 1.94, -1.95, -2.18], ["Ti", -1.95, -1.95, -2.17]]}}}, "notes": {"on all the methods": ["Charges from +2 to −2 were calculated, in a supercell of 60 atoms whose images lie 9.7 Å apart. There, at one mean-value k-point, away from Γ, VASP relaxed 21 defect structures with PBEsol, and then, with r²SCAN, the best at each charge that the defect held. A relaxation stops, often at its first step in the second functional, once it is predicted to gain under 4 meV more in the first or 8 meV in the second (16 after its first step), and that gain is counted. One that runs out of steps may have up to 50 meV left. The size correction (after Kumagai and Oba) uses a static permittivity of 17 to 52 by axis. Of the structures in PBEsol, 4 began from random distortions, at a charge of 0. Where PBEsol left other forms near the best there, the lowest few were relaxed in r²SCAN too. That stage found no clearly lower state that is counted.", "An electron that might trap itself beside it wasn't sought.", "Only the nearest neighbours are listed, so longer bonds may be left out.", "Every value leaves out spin–orbit coupling, which in r²SCAN narrows the host's gap by 0.02 eV (1%).", "The host was relaxed with its symmetry kept. On a coarser k-mesh that both codes took, VASP's gap with the supercell's PAW files differs from our DFT code's in HSE06 by −0.065 eV (−2.1%), and in DD-RSH-CAM by −0.062 eV (−1.7%). The conduction-band bottom is set by our DFT code's gap, so depths below it from VASP's cells would change by as much against VASP's own.", "DD-RSH-CAM's share of exact exchange comes from the electronic permittivity in r²SCAN, and wasn't made self-consistent. Fitted to the screening in the random-phase approximation on r²SCAN's bands, its inverse range is 1.40 Å⁻¹.", "The search can still miss a lower structure. In 91 settled defects of a random sample, twelve further random starting structures at each charge that they held lowered the least energy at some Fermi level by over 0.1 eV in 11, in r²SCAN's first supercell. The median of those falls was 0.4 eV (17% of the gap), and the largest 1.9 eV. Counting unstable charges too, 27 of 424 states fell by over 0.1 eV. This record's values include no such further random structures.", "To scale any error here, 0.1 eV is 3.3% of this crystal's gap in HSE06. The tests and other runs of ours that the methods' notes cite mostly used earlier builds of the programs."], "on r²SCAN": ["Aligned by the mean electrostatic potential, HSE06's valence-band top lies 0.37 eV below r²SCAN's, and its conduction-band bottom 0.55 eV above r²SCAN's, whose gap is 2.14 eV with the supercell's settings. Unless it is said below, a deep level stays put while those edges move, so its depth changes by that edge's shift.", "With r²SCAN, VASP also relaxed the states that are stable or nearly so in a larger supercell, of 115 atoms whose images lie 12.2 Å apart, and corrected them likewise. That changed their energies by −0.07 eV at 0. The results include those changes, while the structures are the first cell's. Any other charge takes the change of the nearest one that was repeated. Counting from the valence-band top, the first cell alone gave no level in the gap.", "The defect is neutral at every Fermi level, with no level in the gap.", "At a charge of 0, it has 12 O at 2.74 to 3.20 Å, where Pb had 8 O at 2.48 to 2.81 Å, and lies 0.3 Å off the site.", "With the Fermi level at the valence-band top, the formation energy is 1.23 eV at a charge of +2. By these runs that charge is never stable, and in a larger cell the defect may not keep it.", "O₂ is taken as no richer than at 1000 K and 1 bar, and all else is at 0 K.", "In such a compound of Pb and Ti, HSE06's gap may be too wide as well as too narrow, and the levels' depths err with it. The edges' error also passes into the formation energies of charged states, and of those with a shallow or localised carrier.", "The chemical potentials rest on energies at 0 K in r²SCAN, by our DFT code, of the elements, the host and any competing phases, each relaxed within its symmetry and searched for lower magnetic states in small cells. Those phases were picked from lists of known and predicted crystals by earlier calculations and learned potentials' estimates, so one may have been missed. Unmeasured cells that seem to be only the host with a little of the guest weren't counted.", "The formation energy depends only on the difference between the two chemical potentials, and other pairs may give the same."], "on HSE06": ["Our DFT code then relaxed the perfect cell and two of the defect's structures in HSE06, on the same lattice. The perfect cell's atoms moved by up to 0.04 Å, which gained 0.22 eV, and the defect's structures were given the same moves beforehand. The valence-band top and the gap of 3.12 eV are HSE06's by our DFT code for the crystal's own cell, whose atoms were relaxed likewise, but on a k-mesh and with its symmetry kept. That widened the gap by 0.06 eV.", "At each structure's end our DFT code searched for a lower electronic state, with the net spin free. The atoms were held in that search, so it can miss a state that is lower only once they have moved. For the states that count it found none more than 0.03 eV lower.", "With r²SCAN, VASP also relaxed the states that are stable or nearly so in a larger supercell, of 115 atoms whose images lie 12.2 Å apart, and corrected them likewise. That changed their energies by −0.07 eV at 0. HSE06 wasn't run in that cell, and its energies at those charges are given the same changes. Any other charge takes the change of the nearest one that was repeated.", "The defect is neutral at every Fermi level, with no level found in the gap. No positive state was found to be stable in the gap (though the crossing (+2/0) lies only 0.42 eV inside the valence band). No negative state was found to be stable in the gap.", "Counting from the valence-band top, the study from r²SCAN's energies, in HSE06's gap of 3.06 eV on r²SCAN's structure, has no level in the gap.", "At a charge of 0, it has 12 O at 2.72 to 3.22 Å, where Pb had 8 O at 2.45 to 2.83 Å, and lies 0.3 Å off the site.", "The defect's own relaxation in HSE06 gained 0.08 eV at +2 and 0.01 eV at 0.", "In such a compound of Pb and Ti, HSE06's gap may be too wide as well as too narrow, and the levels' depths err with it."], "on DD-RSH-CAM": ["Our DFT code then relaxed the perfect cell and two of the defect's structures in DD-RSH-CAM, on the same lattice. The perfect cell's atoms moved by up to 0.05 Å, which gained 0.43 eV, and the defect's structures were given the same moves beforehand. The valence-band top and the gap of 3.86 eV are DD-RSH-CAM's by our DFT code for the crystal's own cell, whose atoms were relaxed likewise, but on a k-mesh and with its symmetry kept. That widened the gap by 0.10 eV. DD-RSH-CAM's share of exact exchange falls from 100% at short range to 17% at long range, which is the inverse of the crystal's electronic permittivity, and is half way between at 0.3 Å. Where a band edge is made of d levels whose shell isn't full, DD-RSH-CAM's gap can be far too wide: by 1 to 3 eV in the monoxides from MnO to NiO (Liu et al., 2020, J. Phys.: Condens. Matter 32, 015502). In our tests it is 0.7 eV too wide in TiO₂, whose shell is empty, and in LiCoO₂, whose cobalt has no moment, it is 6.5 eV where HSE06 gives 4.2.", "At each structure's end our DFT code searched for a lower electronic state, with the net spin free. The atoms were held in that search, so it can miss a state that is lower only once they have moved. For the states that count it found none more than 0.03 eV lower.", "With r²SCAN, VASP also relaxed the states that are stable or nearly so in a larger supercell, of 115 atoms whose images lie 12.2 Å apart, and corrected them likewise. That changed their energies by −0.07 eV at 0. DD-RSH-CAM wasn't run in that cell, and its energies at those charges are given the same changes. Any other charge takes the change of the nearest one that was repeated.", "The defect is neutral at every Fermi level, with no level found in the gap. No positive state was found to be stable in the gap (though the crossing (+2/0) lies only 0.13 eV inside the valence band). No negative state was found to be stable in the gap.", "Counting from the valence-band top, the study from r²SCAN's energies, in HSE06's gap of 3.1 eV, has no level in the gap.", "At a charge of 0, it has 12 O at 2.72 to 3.23 Å, where Pb had 8 O at 2.44 to 2.84 Å, and lies 0.3 Å off the site.", "At a charge of +2 it can rearrange, but the best such structure that was found misses being stable by 0.26 eV where it comes nearest: it has 12 O at 2.62 to 3.09 Å, where Pb had 8 O at 2.44 to 2.84 Å, and lies 0.5 Å off the site, and one O atom has moved 0.9 Å off its site, and two O have formed a bond of 1.46 Å.", "The defect's own relaxation in DD-RSH-CAM gained 0.15 eV at +2 and 0.01 eV at 0."]}, "run_times": ["HSE06 single point, with a search for lower states, in our DFT code (60 atoms): 396 s on 8 vCPUs (AMD EPYC).", "HSE06 relaxation, with a search for lower states, in our DFT code, 3 runs (60 atoms): 192 to 732 s each on 8 vCPUs (AMD EPYC, Intel Xeon).", "HSE06 band edges of the host in our DFT code (5 atoms): 8 s on 16 vCPUs (AMD EPYC).", "HSE06 relaxation of the host's own cell in our DFT code (5 atoms): 46 s on 8 vCPUs (Intel Xeon).", "HSE06 band edges of the host in our DFT code (5 atoms): 23 s on 8 vCPUs (Intel Xeon).", "DD-RSH-CAM single point, with a search for lower states, in our DFT code (60 atoms): 433 s on 8 vCPUs (AMD EPYC).", "DD-RSH-CAM relaxation, with a search for lower states, in our DFT code, 3 runs (60 atoms): 430 to 1,856 s each on 8 vCPUs (AMD EPYC, Intel Xeon).", "DD-RSH-CAM band edges of the host in our DFT code (5 atoms): 13 s on 16 vCPUs (AMD EPYC).", "DD-RSH-CAM relaxation of the host's own cell in our DFT code (5 atoms): 74 s on 8 vCPUs (Intel Xeon).", "DD-RSH-CAM band edges of the host in our DFT code (5 atoms): 29 s on 8 vCPUs (AMD EPYC).", "HSE06 single point of a reference in our DFT code, 2 runs (1 atoms): 18 to 19 s each on 8 vCPUs (AMD EPYC).", "r²SCAN single point, with a search for lower states, in our DFT code, 2 runs (60 atoms): 57 to 73 s each on 8 vCPUs (Intel Xeon).", "r²SCAN single point of a reference in our DFT code, 2 runs (1 atoms): 2 to 4 s each on 8 vCPUs (AMD EPYC)."]}